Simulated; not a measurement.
{"material": "Sn(100) on MgF₂(100) (rutile structure)", "family": "metal films on oxides and halides", "design": {"metal": "Sn(100)", "substrate": "MgF2(100)"}, "interface": "Sn(100) on MgF₂(100) (rutile structure)", "metal_structure": "β-tin", "model": "A clean film on a clean face, at 0 K. It is strained to a common cell with at least six of its atoms to a layer, and never to a smaller one or a multiple of that, even where the two lattices match, so it usually meets the face at many different sites. The work of adhesion is the work to part them, or twice the metal's surface energy if that is less. The contact angle follows from it by the Young–Dupré equation.", "method": "r²SCAN+rVV10 with PAW, in the DFT code. The learned potential PET-MAD searched for the face's reconstruction and the film's placing, and DFT relaxed the lowest that it found, with the ceramic's lower half held and the film's outer layers rigid. There is no dipole correction. Each material's crystal, the ceramic's surface energy and the metal's were calculated once beforehand, and aren't among this design's timed runs. The crystals are from the DFT code, and a surface energy whose method isn't given above is from the DFT code.", "check_against_measurements": {"summary": "The work of adhesion was compared with published wetting, mostly read at second hand (Harding 1970, Ogino 1973, Li 1992, Gladkikh 2015, and others). Nearly all is of liquid drops, whose works were divided by 0.78, the median ratio of the liquids' measured tensions to the calculated surface energies. On 46 pairs, changes were 0.73 J/m² off, against 0.84 for predicting none, but changes of substrate alone were no better than predicting none, and Fe, Co and Ni on silica came out about 1 J/m² too low. So the least change is supported only for a change of metal. A single contact angle, fitted to all pairs, does better, at 0.60. Pairs that reacted in the laboratory were left out, though some are allowed here, such as Ti on MgO. The angle was not scored, and the height and the barrier are unchecked. Three pairs that were found later, on Y₂O₃ and BaTiO₃, were missed by 0.4 to 0.6 J/m², and leave those figures nearly as they are. Only 16 of the listed crystals were compared, so the rest are unchecked, as are films of Sb, Bi and compounds.", "properties": {"work of adhesion": {"bar": "missed, with an error in a change of 0.73 J/m² where at most 0.45 was allowed, and 73% of signs right where 80% were needed", "least_change_taken_as_resolved": "0.8 J/m²"}}, "failed": {"a work of adhesion's change between two substrates": "an error in a change of 0.68 J/m², against a bar of 0.45 and 0.60 for predicting no change"}}, "work_of_adhesion_J_per_m2": 0.22, "work_to_part_J_per_m2": 0.22, "work_to_part_before_sides_relax_J_per_m2": 0.23, "work_to_part_by_PET_MAD_J_per_m2": 0.07, "given_back_as_sides_relax_J_per_m2": {"film": 0.0, "ceramic": 0.01}, "contact_angle_degrees": 129, "metal_surface_energy_J_per_m2": 0.59, "ceramic_surface_energy_mean_of_both_faces_J_per_m2": 1.01, "first_layer_above_highest_ceramic_atom_angstrom": 3.01, "first_layer_to_nearest_ceramic_atom": {"Sn–F": {"least_angstrom": 3.08, "mean_angstrom": 3.31, "film_atoms": 6, "film_atoms_near_the_least": 4, "near_means_within_angstrom": 0.35}, "Sn–Mg": {"least_angstrom": 4.15, "mean_angstrom": 4.3, "film_atoms": 6, "film_atoms_near_the_least": 6, "near_means_within_angstrom": 0.35}}, "in_the_top_angstrom_of_a_cell_of_the_bare_face": "1 F and 1 Mg", "area_angstrom2": 56.0, "film_principal_strains": [0.0357, -0.0271], "angle_as_laid_between_film_shortest_in_plane_bond_and_face_shortest_repeat_degrees": 14.2, "k_mesh": [4, 3, 1], "electron_barrier_with_HSE06_edges_eV": 2.08, "ceramic_HSE06_gap_on_its_mesh_eV": 9.53, "barrier_range_over_the_middle_atoms_eV": 0.06, "barrier_definition": "The bulk's HSE06 conduction edge, lined up on the electrostatic potential at the slab's middle atoms, less the slab's r²SCAN+rVV10 Fermi level. The range is the span of those atoms' line-ups. That span is between single sites of a thin, relaxed slab, and isn't the mean's error. In 173 test designs the innermost atoms alone moved the mean by at most about 0.25 eV.", "structure_relaxed_by_PET_MAD": {"cell_angstrom": [[0.0, 6.076, 0.0], [-9.209, 0.0, 0.0], [0.0, 0.0, 31.873]], "elements": ["F", "F", "F", "F", "Mg", "Mg", "Mg", "Mg", "F", "F", "F", "F", "F", "F", "F", "F", "Mg", "Mg", "Mg", "Mg", "F", "F", "F", "F", "F", "F", "F", "F", "Mg", "Mg", "Mg", "Mg", "F", "F", "F", "F", "F", "F", "F", "F", "Mg", "Mg", "Mg", "Mg", "F", "F", "F", "F", "Sn", "Sn", "Sn", "Sn", "Sn", "Sn", "Sn", "Sn", "Sn", "Sn", "Sn", "Sn", "Sn", "Sn", "Sn", "Sn", "Sn", "Sn", "Sn", "Sn", "Sn", "Sn", "Sn", "Sn"], "positions_angstrom": [[-2.977, 6.073, 5.5], [-7.582, 6.073, 5.5], [-2.977, 3.035, 5.5], [-7.582, 3.035, 5.5], [-2.367, 1.516, 6.459], [-6.971, 1.516, 6.459], [-2.367, 4.554, 6.459], [-6.971, 4.554, 6.459], [-1.298, 6.074, 7.314], [-5.902, 6.074, 7.314], [-1.298, 3.036, 7.314], [-5.902, 3.036, 7.314], [-3.661, 1.518, 7.907], [-8.266, 1.518, 7.907], [-3.661, 4.556, 7.907], [-8.266, 4.556, 7.907], [-9.207, 6.076, 8.783], [-4.603, 6.076, 8.783], [-9.207, 3.037, 8.783], [-4.603, 3.037, 8.783], [-0.908, 1.519, 9.692], [-5.513, 1.519, 9.692], [-0.908, 4.557, 9.692], [-5.513, 4.557, 9.692], [-3.236, -0.001, 10.235], [-7.833, -0.002, 10.236], [-3.236, 3.038, 10.235], [-7.833, 3.038, 10.236], [-2.294, 1.519, 11.083], [-6.896, 1.519, 11.089], [-2.294, 4.557, 11.084], [-6.894, 4.557, 11.091], [-1.358, 6.075, 11.996], [-5.957, 6.076, 12.015], [-1.359, 3.036, 11.996], [-5.956, 3.037, 12.015], [-3.585, 1.521, 12.59], [-8.192, 1.517, 12.589], [-3.585, 4.559, 12.592], [-8.186, 4.555, 12.595], [-0.046, 6.073, 13.415], [-4.63, 6.08, 13.426], [-0.046, 3.035, 13.414], [-4.63, 3.042, 13.427], [-0.632, 1.514, 14.435], [-5.186, 1.522, 14.474], [-0.641, 4.551, 14.428], [-5.19, 4.561, 14.473], [-1.896, 7.946, 17.672], [-4.967, 7.923, 17.613], [-8.026, 7.932, 17.696], [-1.923, 4.909, 17.672], [-4.986, 4.884, 17.617], [-8.05, 4.891, 17.702], [-0.192, 4.896, 20.467], [-3.263, 4.902, 20.439], [-6.318, 4.901, 20.437], [-0.526, 7.934, 20.463], [-3.601, 7.939, 20.421], [-6.655, 7.939, 20.448], [-1.518, 7.941, 23.44], [-4.588, 7.941, 23.44], [-7.658, 7.941, 23.44], [-2.286, 4.903, 23.44], [-5.355, 4.903, 23.44], [-8.425, 4.903, 23.44], [0.016, 4.903, 26.374], [-3.053, 4.903, 26.374], [-6.123, 4.903, 26.374], [-0.751, 7.941, 26.374], [-3.821, 7.941, 26.374], [-6.89, 7.941, 26.374]]}, "structure_relaxed_by_DFT": {"cell_angstrom": [[0.0, 6.076, 0.0], [-9.209, 0.0, 0.0], [0.0, 0.0, 31.873]], "elements": ["F", "F", "F", "F", "Mg", "Mg", "Mg", "Mg", "F", "F", "F", "F", "F", "F", "F", "F", "Mg", "Mg", "Mg", "Mg", "F", "F", "F", "F", "F", "F", "F", "F", "Mg", "Mg", "Mg", "Mg", "F", "F", "F", "F", "F", "F", "F", "F", "Mg", "Mg", "Mg", "Mg", "F", "F", "F", "F", "Sn", "Sn", "Sn", "Sn", "Sn", "Sn", "Sn", "Sn", "Sn", "Sn", "Sn", "Sn", "Sn", "Sn", "Sn", "Sn", "Sn", "Sn", "Sn", "Sn", "Sn", "Sn", "Sn", "Sn"], "positions_angstrom": [[-2.977, 6.073, 5.5], [-7.582, 6.073, 5.5], [-2.977, 3.035, 5.5], [-7.582, 3.035, 5.5], [-2.367, 1.516, 6.459], [-6.971, 1.516, 6.459], [-2.367, 4.554, 6.459], [-6.971, 4.554, 6.459], [-1.298, 6.074, 7.314], [-5.902, 6.074, 7.314], [-1.298, 3.036, 7.314], [-5.902, 3.036, 7.314], [-3.661, 1.518, 7.907], [-8.266, 1.518, 7.907], [-3.661, 4.556, 7.907], [-8.266, 4.556, 7.907], [-9.207, 6.076, 8.783], [-4.603, 6.076, 8.783], [-9.207, 3.037, 8.783], [-4.603, 3.037, 8.783], [-0.908, 1.519, 9.692], [-5.513, 1.519, 9.692], [-0.908, 4.557, 9.692], [-5.513, 4.557, 9.692], [-3.226, -0.002, 10.212], [-7.832, -0.002, 10.216], [-3.226, 3.037, 10.212], [-7.832, 3.037, 10.216], [-2.29, 1.517, 11.099], [-6.899, 1.517, 11.104], [-2.289, 4.555, 11.099], [-6.899, 4.556, 11.105], [-1.331, 6.074, 11.948], [-5.939, 6.075, 11.955], [-1.331, 3.035, 11.948], [-5.939, 3.036, 11.955], [-3.574, 1.517, 12.585], [-8.179, 1.515, 12.602], [-3.574, 4.555, 12.586], [-8.179, 4.553, 12.602], [-0.058, 6.071, 13.418], [-4.65, 6.074, 13.406], [-0.058, 3.032, 13.418], [-4.65, 3.036, 13.406], [-0.758, 1.512, 14.326], [-5.317, 1.516, 14.339], [-0.759, 4.55, 14.322], [-5.322, 4.555, 14.337], [-1.913, 7.95, 17.339], [-4.985, 7.942, 17.376], [-8.041, 7.96, 17.342], [-1.906, 4.912, 17.325], [-4.972, 4.903, 17.378], [-8.04, 4.922, 17.339], [-0.236, 4.909, 20.103], [-3.304, 4.915, 20.099], [-6.388, 4.914, 20.14], [-0.473, 7.947, 20.118], [-3.537, 7.952, 20.113], [-6.621, 7.952, 20.121], [-1.521, 7.952, 23.044], [-4.59, 7.952, 23.044], [-7.66, 7.952, 23.044], [-2.288, 4.914, 23.044], [-5.358, 4.914, 23.044], [-8.427, 4.914, 23.044], [0.014, 4.914, 25.978], [-3.055, 4.914, 25.978], [-6.125, 4.914, 25.978], [-0.753, 7.953, 25.978], [-3.823, 7.953, 25.978], [-6.892, 7.953, 25.978]]}, "run_times": ["search of a film's placings with PET-MAD (72 atoms): 43 s on 16 vCPUs (AMD EPYC).", "r²SCAN+rVV10 relaxation of a slab, 5 runs (24 to 72 atoms): 22 to 104 s each on 16 vCPUs (AMD EPYC).", "r²SCAN+rVV10 relaxation of a joined cell (72 atoms): 306 s on 16 vCPUs (AMD EPYC).", "r²SCAN+rVV10 relaxation of a bare slab, 2 runs (48 atoms): 113 to 210 s each on 16 vCPUs (Intel Xeon).", "r²SCAN+rVV10 relaxation of a bare film in the DFT code, 2 runs (24 atoms): 110 to 249 s each on 16 vCPUs (Intel Xeon).", "r²SCAN+rVV10 single point of a crystal (6 atoms): 4 s on 16 vCPUs (Intel Xeon).", "HSE06 single point of a crystal (6 atoms): 15 s on 16 vCPUs (Intel Xeon).", "r²SCAN+rVV10 single point of a joined cell (72 atoms): 68 s on 16 vCPUs (Intel Xeon)."]}